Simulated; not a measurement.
{"formula": "Ca4As2S", "space_group": "I-42d", "property": "surface energy and band edges", "of": {"face": "(1 0 0)", "terminations": ["half a plane of Ca, with As at 0.55 Å beneath it as cut", "half a plane of Ca, with 2 S at 0.61 Å beneath it as cut"]}, "method": {"name": "r²SCAN on a slab, with HSE06 for the band edges that are marked so", "program": "dft", "known_error": "In our tests on ten faces, ionisation energies were on average 0.4 eV off in HSE06 and 0.8 in r²SCAN, and up to 1.1 and 1.7 too low (MgO), and seven faces' affinities 0.3 and 0.4 eV off on average, and up to 0.9 and 1.2; the surface energy is untested."}, "notes": ["The band edges are the crystal's own, and leave out the face's states in the gap, which either side may hold.", "The cut leaves half of one plane on each side, and a face that ends in a whole plane can have very different values.", "The cut breaks 12.8 Ca–As (2.91 to 3.26 Å) and 7.7 Ca–S (2.89 to 3.26 Å) bonds per nm², for the two new faces together.", "The slab's two sides differ, so its energy and stress are their means, and any pair of numbers is in the order of the terminations.", "The slab is bare and stoichiometric. A learned potential (PET-OMat) chose its cut and starting positions, from which r²SCAN relaxed it, with its middle held. A reconstruction may have been missed.", "The remaining notes are on the crystal's structure and ground state.", "The gap in r²SCAN is typically 20 to 30% too narrow, by our tests."], "caution": "Some of these results are doubtful; see the notes after them.", "values": {"mean_surface_energy_J_per_m2": 0.66, "ionisation_energy_eV": [3.72, 3.51], "electron_affinity_eV": [1.7, 1.49], "ionisation_energy_hse06_eV": [3.9, 3.69], "electron_affinity_hse06_eV": [1.54, 1.32], "empty_surface_states_below_conduction_bottom_eV": 0.14, "mean_tensile_surface_stress_averaged_over_directions_N_per_m": 0.3, "outer_atoms_move_out_from_slab_middle_A": [{"Ca": -0.22}, {"Ca": -0.59}]}, "structure": {"cell": {"a": 8.803, "c": 8.877}, "sites": [["Ca", "16e", 0.0694, 0.1849, 0.3102], ["As", "8d", 0.3679, 0.25, 0.125], ["S", "4a", 0, 0, 0]], "relaxed_in": "r²SCAN", "starting_structure": "a calculated one from the Alexandria database", "slab": {"atoms": 70, "thickness_A": 22.0, "surface_cell": {"a": 8.8, "b": 8.88, "gamma": 90.0}}}, "ground_state": {"method": "r²SCAN", "program": "dft", "energy_above_hull_meV_per_atom": 17, "magnetic_order": "none"}, "notes_on_the_results": {"notes": ["Relaxing forms new Ca–As bonds of 3.08 Å in place of severed ones.", "It moves Ca atoms by up to 1.8 Å, so the values are of a face that has rearranged, and may no longer end as it was cut.", "Another cut of this face gives 0.72 J/m²."]}, "run_times": {"this_property": ["The learned potential PET-OMat, first guess at the structure, which DFT may not use (14 atoms): 6 s on 4 vCPUs (AMD EPYC).", "The learned potential PET-OMat, screening and relaxations of candidate slabs, 4 runs (at most 128 atoms): from 66 s (1 face) to 5.0 min (12 faces) on 16 vCPUs, summing to 8.5 min.", "r²SCAN single point, 31 runs: from 9 s (28 atoms, 36 k-points) to 7.6 min (84 atoms, 32 k-points, cell with vacuum) on 16 vCPUs, summing to 56 min.", "r²SCAN single point, 5 runs: from 12 s (14 atoms, 36 k-points) to 76 s (42 atoms, 4 k-points, cell with vacuum) on 4 vCPUs (Intel Xeon), summing to 2.7 min.", "r²SCAN relaxation in a fixed cell, 8 runs (cell with vacuum): from 15 s (42 atoms, 4 k-points, 5 steps) to 8.6 min (140 atoms, 6 k-points, 7 steps) on 16 vCPUs, summing to 16 min.", "r²SCAN single point with band energies, 5 runs (cell with vacuum): from 96 s (70 atoms, 9 k-points, bands at 20 k-points) to 14 min (140 atoms, 8 k-points, bands at 17 k-points) on 16 vCPUs, summing to 25 min.", "r²SCAN single point with band energies (14 atoms, 3×3×3 k-mesh, bands at 1 k-point): 8 s on 4 vCPUs (Intel Xeon).", "HSE06 single point with band energies (14 atoms, 3×3×3 k-mesh, bands at 1 k-point): 13 s on 16 vCPUs (AMD EPYC).", "HSE06 single point, 4 runs (cell with vacuum): from 41 s (42 atoms, 4 k-points) to 8.9 min (56 atoms, 6 k-points) on 16 vCPUs, summing to 13 min.", "r²SCAN single point, 4 runs: from 9 s (14 atoms, 54 k-points) to 4.1 min (42 atoms, 9 k-points, cell with vacuum) on 4 vCPUs, summing to 8.1 min.", "r²SCAN relaxation in a fixed cell, 2 runs (42 atoms, 4 k-points, cell with vacuum): 69 s (5 steps) and 79 s (4 steps) on 4 vCPUs.", "Together these used 32 vCPU-hours.", "These runs were for 9 cuts of its faces together."]}}